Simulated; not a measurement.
{"formula": "MgTa2O6", "space_group": "P4_2/mnm", "property": "relaxed structure and ground state", "method": {"name": "HSEsol", "program": "dft", "in_general": "The crystal is relaxed with density functional theory in a plane-wave PAW code, using HSEsol, a hybrid of PBEsol with a quarter of exact exchange at short range, with spin. DFT starts from a learned potential's guess (PET-MAD or PET-OMat) where that lies near the starting structure, and from the starting structure too where the guess goes far. A few collinear magnetic orders are tried wherever a moment survives, and the relaxation keeps the starting symmetry unless such an order lowers it. All this is at 0 K, for perfectly ordered crystals, without zero-point energy, spin–orbit coupling, a Hubbard U or long-range dispersion forces. Here r²SCAN relaxes each crystal first and searches its magnetic orders. HSEsol then relaxes it again on a coarser k-mesh, and its energy is corrected to the usual mesh by the change that r²SCAN shows between the two. In HSE06, where we tested it, that leaves an error of about 2 meV per atom in an insulator, and up to 20 in a metal. Where both functionals give a crystal no moments and a gap of over 0.15 eV, and r²SCAN shows that the coarser mesh displaces its structure, that is corrected in the same way.", "caveats": ["HSEsol keeps HSE06's screening length, which HSE06's authors chose partly by its agreement with 13 solids' measured band gaps, and this crystal may have been among them."]}, "values": {"volume_Å3_per_atom": 11.18, "density_g_per_cm3": 7.96, "formation_energy_eV_per_atom": -3.041, "band_gap_eV": 4.45, "least_direct_gap_eV": 4.5, "magnetic_order": "none"}, "structure": {"cell": {"a": 4.692, "c": 9.138}, "sites": [["Mg", "2a", 0, 0, 0], ["Ta", "4e", 0, 0, 0.3322], ["O", "4f", 0.311, 0.311, 0], ["O", "8j", 0.2976, 0.2976, 0.3242]], "relaxed_in": "HSEsol", "starting_structure": "a measured one from the Crystallography Open Database", "before_relaxation": {"space_group": "P4_2/mnm", "cell": {"a": 4.719, "c": 9.2}, "sites": [["Mg", "2a", 0, 0, 0], ["Ta", "4e", 0, 0, 0.3319], ["O", "4f", 0.308, 0.308, 0], ["O", "8j", 0.297, 0.297, 0.323]]}}, "measured": ["Measured at an unlisted temperature: a = 4.719 Å and c = 9.200 Å (Journal of Solid State Chemistry 142, 263, 1999; COD 2002433). The relaxed volume is 1.8% smaller. In the measured cell, the relaxed fractional coordinates put every atom within 0.02 Å of its measured place."], "notes_on_the_results": {"notes": ["Relaxed MgTa₂O₆: space group P4_2/mnm, 18 atoms in the primitive cell, 11.18 Å³ per atom, 7.96 g/cm³", "Neighbours: Mg has 6 O (2 at 2.06 and 4 at 2.09 Å) [MgO₆ octahedron, angles 80 to 100°]. Ta has 6 O (2 at 1.96 and 4 at 1.98 Å) [TaO₆ octahedron, angles 79 to 97°]. O1 has 2 Ta at 1.98 Å and 1 Mg at 2.06 Å. O2 has 2 Ta at 1.96 and 1.98 Å and 1 Mg at 2.09 Å. The shortest Mg–Ta distance is 3.04 Å and Ta–Ta 3.07 Å.", "Formation energy: −3.041 eV per atom, from hcp Mg (space group P6_3/mmc), bcc Ta (space group Im-3m) and O₂ molecules.", "Magnetism: no moments.", "r²SCAN had relaxed the crystal to 11.40 Å³ per atom.", "Band gap (HSEsol): 4.45 eV, indirect, from Γ to a point near k = (0.21, 0, 0). At their nearest, the two edges' k-points lie 0.27 Å⁻¹ apart. The least direct gap is 4.50 eV, at Γ. On this structure r²SCAN's gap is 3.48 eV, and its least direct gap is 3.52 eV. Here k is in the reciprocal axes of the conventional cell."]}, "run_times": {"this_calculation": ["r²SCAN single point, 4 runs (18 atoms): from 5 s (18 k-points) to 16 s (192 k-points) on 4 vCPUs, summing to 39 s.", "r²SCAN relaxation (18 atoms, 75 k-points, 6 steps): 8 s on 4 vCPUs (Intel Xeon 6975P-C).", "HSEsol relaxation (18 atoms, 18 k-points, 6 steps): 77 s on 16 vCPUs (AMD EPYC).", "r²SCAN single point with band energies (18 atoms, 75 k-points, bands at 59 k-points): 6 s on 16 vCPUs (Intel Xeon).", "r²SCAN single point with band energies, 2 runs (18 atoms, 75 k-points): 5 s (bands at 7 k-points) and 9 s (bands at 16 k-points) on 4 vCPUs (AMD EPYC).", "HSEsol single point with band energies (18 atoms, 32 k-points, bands at 1 k-point): 26 s on 16 vCPUs (AMD EPYC).", "Together these used 33 vCPU-minutes."]}}